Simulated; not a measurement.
{"formula": "Ca4CePu3N8", "space_group": "R-3m", "property": "altermagnetism and spin splitting", "method": {"name": "r²SCAN", "program": "dft", "known_error": "Its classing of a given order agreed with a second analysis for all 137 antiferromagnets in our tests, so it is as sure as the calculated order and structure."}, "notes": ["These values belong to the calculated collinear order, which may well not be the real one, and another order would have others.", "The values leave out spin–orbit coupling.", "The remaining notes are on the crystal's structure and ground state.", "A partly filled 5f shell has several states in r²SCAN, and a calculation can end in one that is up to 0.1 eV per atom above the lowest, with another gap and another ranking of the magnetic orders.", "The moments on plutonium are the spins alone, without the orbital moment, which opposes the spin and is usually as large or larger. The real moments on plutonium, and their order, may be quite different, or they may vanish.", "r²SCAN puts the filled 5f levels of plutonium too high and the empty ones too low, so the real gap may be much wider than r²SCAN's.", "With spin–orbit coupling a gap in r²SCAN is usually too narrow, so it needn't be nearer the real one than the gap without.", "r²SCAN can choose the wrong magnetic order, or give one to a crystal that really has none."], "caution": "The crystal's structure or ground state is in some doubt; see the notes after the results.", "values": {"is_altermagnet": false, "largest_spin_moment_within_a_sphere_μB": 3.67}, "structure": {"cell": {"a": 7.036, "c": 17.077}, "sites": [["Ca", "3a", 0, 0, 0], ["Ca", "9e", 0.5, 0, 0], ["Ce", "3b", 0, 0, 0.5], ["Pu", "9d", 0.5, 0, 0.5], ["N", "6c", 0, 0, 0.2386], ["N", "18h", 0.1646, 0.8354, 0.0927]], "relaxed_in": "r²SCAN", "starting_structure": "a calculated one from the Alexandria database"}, "ground_state": {"method": "r²SCAN", "program": "dft", "energy_above_hull_meV_per_atom": 0, "magnetic_order": "antiferromagnetic"}, "notes_on_the_results": {"notes": ["In the calculated order, spins are opposed in 1/3 of the Pu–Pu pairs at 3.52 Å. The real crystal's pattern can be another.", "It isn't an altermagnet, since a translation takes one spin's atoms to the other's, which makes the two spins' bands the same at every k-point. None of the orders that were searched is one.", "The remaining notes are on the crystal's structure and ground state.", "In its magnetic order, a distortion strains the crystal by up to 0.3% and shifts atoms by up to 0.02 Å, which is averaged out in the structure that is given.", "The ground state's band edges weren't searched for again with spin–orbit coupling, so its gap with that may be too wide."]}}